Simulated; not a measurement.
{"material": "amorphous Si₉₀La₁₀ oxide", "nominal_atomic_percent": {"La": 3.39, "O": 66.1, "Si": 30.51}, "how_its_cells_were_made": "The learned potential PET-MAD-S 1.6 cooled 6 melts of about 100 atoms (starting temperature 4100 to 4500 K) at 91 to 99 K/ps, with its pressure corrected to DFT's, to 45% of their starting temperature, and then to 300 K in a few ps. VASP, in r²SCAN+rVV10 without spin, then relaxed each glass's atoms and volume at 0 K. Springs kept the hot anions from pairing. So fast a quench leaves more disorder than a real glass has, and the composition may really crystallise or unmix.", "cell": "Number 6 of 6. One cell's values scatter about the glass's.", "atoms_in_the_cell": {"La": 2, "O": 65, "Si": 31}, "structure": {"method": "A learned potential's quench, last relaxed in r²SCAN+rVV10 by our DFT code.", "cubic_cell_side_angstrom": 11.208, "positions_angstrom": {"La": [[9.61, 4.89, 4.32], [1.03, 7.71, 4.69]], "O": [[4.6, 6.26, 1.56], [3.09, 8.87, 8.58], [1.81, 3.05, 5.04], [2.25, 10.32, 6.38], [5.03, 10.12, 10.13], [3.28, 3.98, 0.77], [5.98, 0.95, 0.24], [1.98, 3.84, 7.5], [8.21, 10.95, 1.06], [7.93, 4.98, 6.94], [3.95, 6.48, 7.6], [5.49, 2.2, 4.99], [2.83, 2.64, 9.7], [10.62, 7.1, 3.14], [1.43, 2.15, 0.77], [11.1, 10.74, 7.77], [5.66, 10.11, 1.72], [2.17, 6.35, 0.73], [10.38, 8.77, 5.4], [6.59, 2.87, 7.33], [4.12, 2.13, 7.35], [4.01, 6.48, 4.14], [5.6, 10.18, 4.66], [5.74, 8.09, 3.16], [7.77, 9.53, 5.9], [3.5, 8.05, 5.82], [3.56, 9.8, 3.12], [1.64, 0.26, 2.61], [5.52, 9.4, 7.42], [7.83, 3.67, 9.47], [9.27, 4.69, 0.13], [7.55, 7.42, 7.72], [3.55, 4.91, 5.8], [5.43, 7.63, 9.45], [8.69, 6.99, 1.43], [8.18, 2.27, 0.52], [8.58, 8.77, 3.46], [4.13, 1.17, 3.03], [6.81, 1.25, 2.74], [6.51, 5.72, 3.19], [10.14, 9.19, 1.37], [10.87, 6.65, 0.01], [7.35, 9.31, 9.39], [8.21, 3.87, 2.95], [10.38, 3.16, 5.39], [0.48, 0.81, 5.48], [8.42, 6.98, 5.35], [8.5, 6.9, 10.05], [9.72, 8.68, 8.51], [1.53, 6.62, 9.41], [1.03, 4.37, 10.65], [0.16, 2.28, 3.18], [6.24, 0.46, 6.71], [5.49, 3.43, 2.71], [0.97, 5.54, 5.46], [5.87, 6.46, 5.91], [9.96, 10.63, 10.29], [5.94, 5.15, 8.59], [1.33, 8.07, 7.22], [10.63, 0.59, 1.31], [1.74, 1.25, 7.82], [0.76, 9.13, 9.7], [6.79, 4.46, 0.73], [3.51, 11.15, 0.78], [4.01, 5.67, 10.21]], "Si": [[10.67, 9.87, 9.06], [8.31, 8.08, 8.96], [1.06, 5.97, 10.82], [2.03, 4.39, 5.95], [2.71, 2.51, 8.08], [3.2, 0.01, 2.38], [5.75, 9.15, 9.05], [7.31, 1.07, 1.19], [5.05, 10.84, 0.36], [2.16, 3.25, 11.05], [4.8, 6.24, 8.93], [6.29, 10.16, 6.15], [5.54, 1.91, 6.58], [9.31, 6.3, 0.1], [9.54, 8.03, 2.36], [1.63, 8.09, 8.85], [4.21, 6.42, 5.88], [7.09, 4.15, 8.12], [0.38, 2.29, 4.81], [6.79, 4.35, 2.38], [7.98, 3.74, 11.09], [1.06, 0.18, 6.85], [8.83, 8.6, 5.06], [5.16, 6.6, 3.05], [7.36, 6.45, 6.48], [9.75, 10.62, 0.7], [5.19, 9.56, 3.2], [2.79, 8.91, 6.97], [5.48, 1.98, 3.4], [3.6, 5.56, 0.55], [0.66, 1.36, 1.94]]}}, "density": {"method": "The volume that VASP's r²SCAN+rVV10 gave after the learned potential's quench.", "known_error": "It was 4% from the measured density (root mean square) in 45 oxide glasses and dense films.", "g_per_cm3": 2.58}, "thermal_conductivity": {"method": "Calculated by the harmonic theory of Allen and Feldman, in r²SCAN+rVV10 without spin, by our plane-wave PAW DFT code. That relaxed the cell's atoms again at its volume, to 0.003 eV/Å, and found its force constants by perturbation theory, at 500 eV and Γ. They were interpolated to 4×4×4 wavevectors, with the long-ranged forces of the Born charges. A mode's diffusivity sums its couplings to the others by the heat flux, and we gave that sum's delta function a Gaussian's standard deviation of 1.5 meV, which is four spacings of the lower half of the modes. The modes have Bose–Einstein statistics, and the structure is frozen at every temperature. Anharmonicity, the long free paths of sound waves, any electrons' heat and a film's interfaces are left out.", "known_error": "It usually reads low, and it failed its check on films. For about 55 bulk oxide glasses at room temperature, it gave a median 0.8 of the measured value, and 0.65 to 1.1 for eight in ten. About a quarter of those were measured as diffusivities, which we multiplied by our own heat capacities. For 19 oxide and nitride films the median was 0.8 too, but that range was 0.5 to 1.6, and it predicted the changes between one laboratory's films no better than assuming none. In–Zn and In–Ga–Zn oxides read 0.45 to 0.75, and no oxide of Hf or Zr could be checked. Other temperatures are nearly unchecked, and the cold values can be much lower still, as Si₃N₄'s was at 100 K.", "at_300_k_w_per_m_k": 0.961, "along_x_y_and_z_at_300_k_w_per_m_k": [0.735, 1.06, 1.09], "by_temperature_w_per_m_k": {"100 K": 0.473, "150 K": 0.663, "200 K": 0.794, "250 K": 0.89, "300 K": 0.961, "400 K": 1.06, "500 K": 1.12, "600 K": 1.16}}, "dielectric_response": {"method": "Perturbation theory in r²SCAN+rVV10 by our DFT code, on a shifted 2×2×2 mesh, with the ions' part from the harmonic modes at Γ. One soft mode can dominate that part in a cell.", "known_error": "These weren't themselves checked against measurements. In 356 oxide cells both constants were a median 2% above those of a method in VASP, whose static constant erred by about 25% against measured oxides. That one was 1.6 to 1.8 times too high for five of nine films with much La or Zr, and only 0.4 to 0.6 of the four highest measured constants, those of Nb₂O₅, SrTa₂O₆, LaLuO₃ and a bismuth borate.", "electronic_dielectric_constant": 2.32, "static_dielectric_constant": 4.95, "mean_born_charges_e": {"La": 3.65, "O": -1.67, "Si": 3.27}}, "run_times": ["r²SCAN+rVV10 relaxation, perturbation theory with a field and Allen–Feldman sums in our DFT code (98 atoms): 481 s on 16 vCPUs (AMD EPYC)."]}